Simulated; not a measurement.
{"formula": "Ba8Au3Zn", "space_group": "R-3m", "property": "one free layer's structure and bands, and the energy to peel it off the crystal", "method": {"name": "r²SCAN+rVV10", "program": "dft", "known_error": "In our tests its exfoliation energies lay within the wide scatter of measurements for three crystals and 35% under the one measurement for a fourth, and of gapless layers only graphene has been compared, whose work function it put 0.3 eV too low."}, "notes": ["The layer's values leave out spin–orbit coupling.", "The layer was relaxed with about 14 Å of vacuum between its images, keeping its symmetry, and wasn't tested for distortions or unstable vibrations. Its cell is converged to about 0.3% by its stress, with any steps made between relaxations in fixed cells.", "The space group and the ground state are the bulk crystal's, as are the sizes of the errors in the later notes, though their warnings about the method hold for the layer too.", "The remaining notes are on the crystal's structure and ground state.", "r²SCAN+rVV10 can give a metal moments that are too large, or that the real one lacks, and can choose the wrong order."], "caution": "Some of these results are doubtful; see the notes after them.", "structure": {"free_layer": {"layer_group_in_its_standard_setting": "p-3m1", "cell": {"a": 9.61, "b": 9.61, "gamma": 120.0}, "columns": ["element", "x", "y", "height_Å"], "atoms": [["Ba", 0.6667, 0.3333, -1.714], ["Ba", 0.17, 0.34, -1.713], ["Ba", 0.17, 0.83, -1.713], ["Ba", 0.66, 0.83, -1.713], ["Ba", 0.34, 0.17, 1.713], ["Ba", 0.83, 0.17, 1.713], ["Ba", 0.83, 0.66, 1.713], ["Ba", 0.3333, 0.6667, 1.714], ["Au", 0.0, 0.5, 0.0], ["Au", 0.5, 0.0, 0.0], ["Au", 0.5, 0.5, 0.0], ["Zn", 0.0, 0.0, 0.0]], "relaxed_in": "r²SCAN+rVV10"}, "bulk_crystal": {"cell": {"a": 9.527, "c": 22.106}, "sites": [["Ba", "6c", 0, 0, 0.2481], ["Ba", "18h", 0.1629, 0.8371, 0.0864], ["Au", "9d", 0.5, 0, 0.5], ["Zn", "3b", 0, 0, 0.5]], "relaxed_in": "r²SCAN+rVV10", "starting_structure": "a calculated one from the Alexandria database"}}, "values": {"exfoliation_energy_meV_per_Å2": 28.8, "exfoliation_energy_meV_per_atom": 189, "layer_band_gap_eV": 0.0, "layer_states_at_fermi_level_per_eV_per_atom": 0.67, "layer_work_function_eV": 2.57, "layer_magnetic_order": null, "layer_thickness_between_outermost_nuclei_Å": 3.43, "layer_strain_when_freed_percent": 0.9, "layer_spacing_in_the_crystal_Å": 7.37, "shortest_contact_between_layers_Å": 4.67}, "ground_state": {"method": "r²SCAN+rVV10", "program": "dft", "energy_above_hull_meV_per_atom": 55, "magnetic_order": "ferromagnetic", "kind_of_order_is_decided_in_this_method": false}, "notes_on_the_results": {"notes": ["Those differ slightly, which adds to the error of any difference between the runs, and can by itself fail a check.", "The crystal's moments died in the free layer, and its values are without them. But its runs passed through a lower state on the way, so it may well be magnetic, and no order is given.", "The shortest contact between the crystal's layers is Ba–Ba, which may be partly a chemical bond, unlike those in the van der Waals crystals of our tests.", "The remaining notes are on the crystal's structure and ground state.", "The magnetic order is undecided, since no order with opposed spins was tried.", "Spin–orbit coupling takes the ground state's density of states at the Fermi level from 0.96 to 1.20 per eV per atom. So large a change may come from a sharp peak, and is then unreliable."]}, "run_times": {"this_property": ["r²SCAN+rVV10 single point, 14 runs (12 atoms, 324 k-points, spin-polarised): 77 s to 10 min each on 16 vCPUs (AMD EPYC), summing to 63 min.", "r²SCAN+rVV10 single point, 4 runs (12 atoms, 36 k-points, spin-polarised, cell with vacuum): 81 to 88 s each on 16 vCPUs (AMD EPYC), summing to 5.7 min.", "r²SCAN+rVV10 single point (12 atoms, 36 k-points, cell with vacuum): 70 s on 4 vCPUs (AMD EPYC).", "r²SCAN+rVV10 relaxation in a fixed cell, 3 runs (12 atoms, 36 k-points, cell with vacuum): from 59 s (3 steps) to 74 s (4 steps) on 16 vCPUs, summing to 3.4 min.", "r²SCAN+rVV10 single point with band energies (12 atoms, 36 k-points, bands at 46 k-points, cell with vacuum): 39 s on 16 vCPUs (AMD EPYC).", "Together these used 19 vCPU-hours."]}}